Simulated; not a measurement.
{"material": "amorphous Ge₃₂Sb₁₆Se₃₁Te₂₁", "nominal_atomic_percent": {"Ge": 32.0, "Sb": 16.0, "Se": 31.0, "Te": 21.0}, "how_its_cells_were_made": "A learned potential (a NEP) cooled 6 melts of about 100 atoms (starting temperature 1200 K) at 0.7 K/ps, under 0.3 GPa, and another, PET-MAD, annealed them. VASP, in r²SCAN+rVV10 without spin, then relaxed each glass's atoms and volume at 0 K. The melts were cooled under a load, which was chosen to bring six trial glasses near their measured densities. So fast a quench leaves more disorder than a real glass has, and the composition may really crystallise or unmix.", "cell": "Number 6 of 6. One cell's values scatter about the glass's.", "atoms_in_the_cell": {"Ge": 32, "Sb": 16, "Se": 31, "Te": 21}, "structure": {"method": "A learned potential's quench, last relaxed in r²SCAN+rVV10 by our DFT code.", "cubic_cell_side_angstrom": 14.402, "positions_angstrom": {"Ge": [[11.13, 10.82, 5.14], [0.15, 5.16, 7.73], [12.17, 0.12, 11.38], [9.74, 0.13, 12.15], [7.97, 13.63, 6.23], [13.36, 5.3, 2.71], [4.29, 12.18, 5.09], [3.74, 8.62, 3.35], [10.72, 3.86, 8.96], [0.08, 12.85, 2.14], [7.16, 2.13, 5.92], [0.62, 3.77, 3.81], [12.02, 6.85, 4.31], [1.58, 5.02, 5.7], [14.08, 12.98, 10.93], [8.44, 5.35, 4.93], [13.36, 1.54, 1.35], [3.53, 6.96, 10.31], [6.47, 12.73, 1.87], [11.58, 3.6, 12.59], [7.24, 0.1, 9.37], [2.73, 14.07, 8.99], [0.9, 3.37, 0.48], [2.81, 1.69, 5.62], [5.91, 7.55, 0.74], [10.07, 11.17, 8.66], [11.62, 6.83, 6.89], [11.49, 5.22, 0.12], [7.78, 10.27, 8.26], [1.71, 0.12, 3.59], [11.32, 14.28, 1.26], [4.23, 4.69, 13.15]], "Sb": [[12.42, 5.21, 10.66], [2.26, 8.86, 7.11], [0.21, 10.54, 4.92], [4.12, 1.5, 0.82], [9.81, 6.29, 2.78], [13.49, 0.21, 7.46], [8.33, 2.43, 2.81], [0.68, 4.22, 10.2], [8.73, 11.84, 4.25], [4.43, 9.34, 11.18], [4.52, 2.97, 8.6], [7.41, 6.38, 7.24], [9.27, 8.94, 13.71], [3.27, 12.38, 13.07], [12.63, 9.37, 11.07], [3.43, 10.38, 0.8]], "Se": [[12.57, 1.59, 9.51], [4.81, 0.96, 6.83], [2.53, 3.0, 13.04], [11.58, 9.85, 7.34], [6.55, 4.11, 4.06], [14.07, 1.59, 4.12], [13.08, 1.75, 12.97], [11.74, 8.18, 13.26], [4.35, 9.68, 5.58], [12.35, 9.25, 3.68], [12.4, 12.19, 1.1], [1.51, 0.07, 11.1], [1.89, 12.77, 5.53], [8.09, 13.1, 11.2], [11.81, 3.46, 1.95], [1.41, 1.67, 7.77], [4.08, 12.28, 2.54], [5.75, 7.2, 3.1], [10.73, 11.11, 10.96], [9.35, 13.74, 14.36], [13.81, 7.41, 7.93], [3.7, 4.01, 5.71], [12.88, 12.48, 4.94], [0.87, 10.55, 2.37], [9.63, 3.2, 5.09], [3.62, 6.78, 7.93], [5.04, 5.15, 10.93], [14.28, 11.04, 12.31], [14.02, 12.37, 8.63], [2.5, 3.77, 2.29], [1.32, 6.61, 11.12]], "Te": [[14.22, 5.85, 0.17], [7.09, 8.81, 10.3], [9.18, 2.67, 11.93], [1.58, 7.22, 4.27], [3.49, 6.96, 14.18], [10.12, 13.64, 7.86], [5.91, 0.81, 3.16], [1.33, 13.92, 14.4], [6.17, 10.1, 0.09], [10.08, 14.36, 3.65], [7.29, 3.49, 8.34], [12.38, 4.07, 6.73], [2.9, 10.62, 9.29], [6.1, 3.44, 0.06], [4.8, 0.92, 10.59], [9.65, 6.52, 8.97], [5.65, 13.8, 13.83], [7.96, 9.07, 5.96], [7.88, 6.42, 13.81], [9.18, 8.97, 2.16], [6.2, 12.32, 7.95]]}}, "density": {"method": "The volume that VASP's r²SCAN+rVV10 gave after the learned potential's quench.", "known_error": "It was about 4% under the measured density in 32 chalcogenide glasses and films.", "g_per_cm3": 5.23}, "thermal_conductivity": {"method": "Calculated by the harmonic theory of Allen and Feldman, in r²SCAN+rVV10 without spin, by our plane-wave PAW DFT code. That relaxed the cell's atoms again at its volume, to 0.003 eV/Å, and found its force constants by perturbation theory, at 300 eV and Γ. They were interpolated to 4×4×4 wavevectors, with the long-ranged forces of the Born charges. A mode's diffusivity sums its couplings to the others by the heat flux, and we gave that sum's delta function a Gaussian's standard deviation of 0.35 meV, which is four spacings of the lower half of the modes. The modes have Bose–Einstein statistics, and the structure is frozen at every temperature. Anharmonicity, the long free paths of sound waves, any electrons' heat and a film's interfaces are left out.", "known_error": "It usually reads low, and it failed its check on changes. For about 35 chalcogenide glasses and films at room temperature, it gave a median of about 0.75 of the measured value, and 0.6 to 1.15 for eight in ten. Most bulk selenides read about 0.7, as did Ge₂Sb₂Te₅, the best-measured film, while one laboratory's films and two Te-rich glasses mostly read high. It followed the changes among bulk Ge–Ga–Se glasses, but among like tellurides it did worse than assuming none. Other temperatures are unchecked, and many such glasses soften or crystallise below 600 K.", "at_300_k_w_per_m_k": 0.163, "along_x_y_and_z_at_300_k_w_per_m_k": [0.161, 0.165, 0.165], "by_temperature_w_per_m_k": {"100 K": 0.15, "150 K": 0.158, "200 K": 0.161, "250 K": 0.162, "300 K": 0.163, "400 K": 0.164, "500 K": 0.165, "600 K": 0.165}}, "dielectric_response": {"method": "Perturbation theory in r²SCAN+rVV10 by our DFT code, on one shifted k-point, with the ions' part from the harmonic modes at Γ. One soft mode can dominate that part in a cell.", "known_error": "These weren't checked against measurements, and defect levels in a quenched cell's gap can inflate them. In 99 chalcogenide cells the electronic constant was a median 6% above that of a method in VASP, and the static one 9%. In this cell, the program warned that the k-points may be too few for this response.", "electronic_dielectric_constant": 15.0, "static_dielectric_constant": 33.0, "mean_born_charges_e": {"Ge": 2.11, "Sb": 2.44, "Se": -2.17, "Te": -1.86}}, "run_times": ["r²SCAN+rVV10 relaxation, perturbation theory with a field and Allen–Feldman sums in our DFT code (100 atoms): 1,044 s on 16 vCPUs (AMD EPYC)."]}